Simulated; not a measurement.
{"formula": "MnWO4", "space_group": "P2/c", "property": "relaxed structure and ground state", "method": {"name": "PBE", "program": "VASP 6.6.1", "in_general": "The crystal is relaxed with density functional theory in VASP, a plane-wave PAW code, using PBE, a GGA functional, with spin. DFT starts from a learned potential's guess (PET-MAD or PET-OMat) where that lies near the starting structure, and from the starting structure too where the guess goes far. A few collinear magnetic orders are tried wherever a moment survives, and the relaxation keeps the starting symmetry unless such an order lowers it. All this is at 0 K, for perfectly ordered crystals, without zero-point energy, spin–orbit coupling, a Hubbard U or long-range dispersion forces. VASP gives the energies, forces and stresses, and our own optimiser moves the atoms and the cell, with the stress corrected for the finite cutoff."}, "caution": "Some of these results are doubtful; see the notes after them.", "structure": {"cell": {"a": 4.793, "b": 5.813, "c": 5.019, "beta": 91.18}, "sites": [["Mn", "2e", 0, 0.179, 0.25], ["W", "2f", 0.5, 0.6779, 0.25], ["O", "4g", 0.2444, 0.1276, 0.6007], ["O", "4g", 0.2863, 0.3937, 0.0607]], "relaxed_in": "PBE", "starting_structure": "a measured one from the Crystallography Open Database", "before_relaxation": {"space_group": "P2/c", "cell": {"a": 4.828, "b": 5.761, "c": 4.997, "beta": 91.14}, "sites": [["Mn", "2e", 0, 0.1849, 0.25], ["W", "2f", 0.5, 0.68, 0.25], ["O", "4g", 0.25, 0.125, 0.608], ["O", "4g", 0.289, 0.398, 0.059]]}}, "values": {"volume_Å3_per_atom": 11.65, "density_g_per_cm3": 7.19, "formation_energy_eV_per_atom": -1.961, "band_gap_eV": 1.36, "least_direct_gap_eV": 1.48, "magnetic_order": "antiferromagnetic", "net_spin_moment_μB_per_formula_unit": 0.0, "largest_atomic_spin_moment_μB": 3.97}, "measured": ["Measured at an unlisted temperature: a = 4.828 Å, b = 5.761 Å, c = 4.997 Å and β = 91.14° (Zeitschrift für Kristallographie 207, 193, 1993; COD 9013908). The relaxed volume is 0.6% larger. In the measured cell, the relaxed fractional coordinates put every atom within 0.05 Å of its measured place."], "notes_on_the_results": {"notes": ["Relaxed MnWO₄: space group P2/c, 12 atoms in the primitive cell, 11.65 Å³ per atom, 7.19 g/cm³", "Neighbours: Mn has 6 O (2 at 2.10, 2 at 2.12 and 2 at 2.27 Å) [MnO₆ octahedron, angles 76 to 107°]. W has 6 O (2 at 1.82, 2 at 1.93 and 2 at 2.15 Å) [WO₆ octahedron, uneven bonds, angles 75 to 103°]. O1 has 1 W at 1.82 Å and 2 Mn at 2.12 and 2.27 Å. O2 has 2 W at 1.93 and 2.15 Å and 1 Mn at 2.10 Å. The shortest W–W distance is 3.25 Å, Mn–Mn 3.26 Å and Mn–W 3.53 Å.", "Formation energy: −1.961 eV per atom, from α-Mn (space group I-43m, taken as ferrimagnetic, unlike the real metal), bcc W (space group Im-3m) and O₂ molecules.", "Magnetism: antiferromagnetic, with no net moment. Spins are parallel out to 4.50 Å, and opposed in all of the Mn–Mn pairs at 4.79 Å and in none at 5.02 Å. The spins form alternating (100) layers, 4.8 Å apart. The moments within atomic spheres, whose radii are about 0.4 of each atom's shortest bond and so grow with it, are Mn ±3.97 μB.", "This is the lowest state found from 14 collinear starts. On the structure relaxed from parallel spins, rougher runs with fewer k-points give the states these energies in meV per Mn, by the share of Mn–Mn pairs that are opposed: this order (none at 3.27 Å and all at 4.81 Å), −36; half at 3.27 Å and none at 4.81 Å, −34; all at 3.27 Å and all at 4.81 Å, −33; all at 3.27 Å and none at 4.81 Å, −33; parallel, 0. With each relaxed and with the full k-points, this state lies 38 meV per Mn below parallel spins. The list leaves out further states, from −33 up.", "By our own fit to the orders' energies, the Mn–Mn pairs at 3.27 Å favour opposed spins, yet this order has them parallel. So a non-collinear order, which this search leaves out, may be lower.", "Band gap (PBE): 1.36 eV, indirect. The least direct gap is 1.48 eV. That is in the zone of the magnetic cell, which is twice as large as the crystal's primitive cell and folds its bands."], "on_the_method": {"caveats": ["By our own fit to the orders' energies, the Mn–Mn pairs at 3.27 Å favour opposed spins, yet this order has them parallel. So a non-collinear order, which this search leaves out, may be lower."]}}, "run_times": {"this_calculation": ["VASP, PBE single point, 10 runs (12 atoms, spin-polarised): from 55 s (72 k-points, light settings) to 9.9 min (144 k-points) on 16 vCPUs, summing to 23 min.", "VASP, PBE single point, 13 runs (spin-polarised): from 2.2 min (24 atoms, 32 k-points, light settings) to 19 min (48 atoms, 16 k-points, light settings) on 32 vCPUs, summing to 76 min.", "The learned potential PET-OMat, finite-difference Hessian to precondition DFT's relaxation, 3 runs: from 8 s (12 atoms) to 11 s (24 atoms) on 4 vCPUs, summing to 29 s.", "VASP, PBE relaxation, 2 runs (12 atoms, spin-polarised): 89 s (72 k-points, 2 steps) and 3.1 min (36 k-points, 4 steps) on 16 vCPUs (AMD EPYC).", "VASP, PBE relaxation (24 atoms, 18 k-points, spin-polarised, 3 steps): 4.3 min on 32 vCPUs (AMD EPYC).", "VASP, PBE single point with band energies (24 atoms, 72 k-points, bands at 168 k-points, spin-polarised): 43 min on 32 vCPUs (AMD EPYC).", "Together these used 73 vCPU-hours."]}}